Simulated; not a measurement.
{"formula": "CaCo3O(PO4)3", "space_group": "P2_1/m", "property": "Bader charges", "method": {"name": "r²SCAN+U (U = 2.3 eV on Co), with Bader's analysis of the density", "program": "our DFT code", "known_error": "In our tests on over 100 crystals, our DFT code's and VASP's mean charges of an element differed by 0.01 e in the median, and by about 0.3 e at most, in perchlorates, where our DFT code's match a calculation with all the electrons."}, "notes": ["Sites are numbered by element in the order of the structure's list, and are given only where an element's atoms differ by 0.05 e or more.", "A Bader charge is not an oxidation state: in a salt it's usually smaller, and in an alloy it also counts how the atoms share the space.", "Our own script averages the atoms' charges, and gives any maximum of the density on a bond between two like atoms of a non-metal or metalloid to those atoms.", "The remaining notes are on the crystal's structure and ground state.", "In our tests on oxides, the gap in r²SCAN with a U missed measured ones by 0.5 eV on average, and was about as often too wide as too narrow.", "r²SCAN+U can choose the wrong magnetic order, or give one to a crystal that really has none."], "structure": {"cell": {"a": 7.393, "b": 6.323, "c": 10.139, "beta": 100.32}, "sites": [["Ca", "2e", 0.3353, 0.25, 0.8028], ["Co", "2a", 0, 0, 0], ["Co", "2e", 0.3479, 0.25, 0.2039], ["Co", "2e", 0.7944, 0.25, 0.4345], ["P", "2e", 0.2204, 0.25, 0.4877], ["P", "2e", 0.6815, 0.25, 0.1119], ["P", "2e", 0.7398, 0.25, 0.7595], ["O", "2e", 0.0263, 0.25, 0.3976], ["O", "2e", 0.125, 0.25, 0.0953], ["O", "2e", 0.3614, 0.25, 0.3964], ["O", "2e", 0.4883, 0.25, 0.0291], ["O", "2e", 0.6383, 0.25, 0.2559], ["O", "2e", 0.7937, 0.25, 0.6221], ["O", "2e", 0.9221, 0.25, 0.8661], ["O", "4f", 0.2072, 0.5497, 0.9055], ["O", "4f", 0.2433, 0.06, 0.5841], ["O", "4f", 0.3786, 0.5614, 0.2141]], "relaxed_in": "r²SCAN+U (U = 2.3 eV on Co)", "starting_structure": "a calculated one from the Materials Project"}, "values": {"mean_charges_e": {"Ca": 1.69, "Co": 1.83, "P": 3.88, "O": -1.45}, "charges_of_unlike_sites_e": {"O1": -1.38, "O2": -1.06, "O3": -1.46, "O4": -1.5, "O5": -1.47, "O6": -1.49, "O7": -1.46, "O8": -1.49, "O9": -1.49, "O10": -1.51}, "mean_basin_volumes_Å3": {"Ca": 12.3, "Co": 8.1, "P": 2.8, "O": 14.5}}, "ground_state": {"method": "r²SCAN+U", "program": "our DFT code", "energy_above_hull_meV_per_atom": 36, "magnetic_order": "antiferromagnetic", "kind_of_order_is_decided_in_this_method": false}, "run_times": {"this_property": ["Our DFT code, r²SCAN+U single point with Bader charges (80 atoms, 48 k-points, spin-polarised): 8.6 min on 16 vCPUs (AMD EPYC)."]}}